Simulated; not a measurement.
{"formula": "Ca2CdTeO6", "space_group": "P2_1/c", "property": "large polarons", "method": {"name": "r²SCAN, by Fröhlich's model and Feynman's solution of it, from the band masses, the Born charges and the vibrations at Γ", "program": "dft", "known_error": "In our tests on six simple semiconductors and halides, the electrons' coupling lay within 20% of the value that follows from measurements in five (listed by Devreese, arXiv:cond-mat/0004497) and was half of it in CuCl (whose measured phonon we took from memory), and holes, edges of d or f bands and compounds of Pb, Bi or Po weren't tested."}, "notes": ["Spin–orbit coupling is left out. Where an edge is made of the levels of Te, other than s levels, it can change that carrier's mass severalfold, and the other values change with the mass.", "Masses are in electron masses, at the polar phonons' energy from each band edge, and α is the Fröhlich coupling. The model leaves out short-range forces, which can trap a carrier whatever its α.", "Here k is in the reciprocal vectors of the cell that is given.", "The remaining notes are on the crystal's structure and ground state.", "The gap in r²SCAN is typically 20 to 30% too narrow, by our tests."], "caution": "Some of these results are doubtful; see the notes after them.", "structure": {"cell": {"a": 5.541, "b": 5.798, "c": 9.644, "beta": 124.38}, "sites": [["Ca", "4e", 0.2279, 0.058, 0.7452], ["Cd", "2a", 0, 0, 0], ["Te", "2d", 0.5, 0, 0.5], ["O", "4e", 0.1656, 0.1772, 0.4503], ["O", "4e", 0.2608, 0.7247, 0.4296], ["O", "4e", 0.3885, 0.0547, 0.2733]], "relaxed_in": "r²SCAN", "starting_structure": "a calculated one from the Open Quantum Materials Database"}, "values": {"electron_frohlich_coupling": 2.07, "electron_polaron_binding_meV": 119, "electron_polaron_mass_m_e": 0.65, "hole_frohlich_coupling": null, "hole_polaron_binding_meV": null, "hole_polaron_mass_m_e": null, "mean_longitudinal_polar_phonon_meV": 56}, "ground_state": {"method": "r²SCAN", "program": "dft", "energy_above_hull_meV_per_atom": 0, "magnetic_order": "none"}, "notes_on_the_results": {"notes": ["ε∞ is 3.83 and ε₀ is 15.1, and 1/ε∞ − 1/ε₀, as a mean over directions, is 0.194. The longitudinal polar modes that screen most lie between 28 and 90 meV. One mean stands for them only roughly.", "Electrons, at Γ: the conductivity mass is 0.44, and α uses ⟨√m⟩² = 0.44. Summed over the polar modes, α is 2.07, and with a mean phonon of 56 meV the length √(ħ/2mω) is 12.5 Å. The polaron is bound by 119 meV, and its mass is 0.65.", "Holes, at Γ: the conductivity mass is 2.9, and α uses ⟨√m⟩² = 4.0. Summed over the polar modes, α is 6.18, and with a mean phonon of 57 meV the length √(ħ/2mω) is 4.1 Å. The polaron is bound by 393 meV, and its mass is 67. With the band's anisotropy, the coupling is taken to add to the polaron's mass as α = 7.59 would in a round band. By direction and band, the masses run from about 1.5 to 13 or more, so one mass stands for them only roughly. The polaron's binding and mass are unsure, since so strongly coupled a carrier may well trap itself and hop, which a large polaron's model doesn't describe. None of these numbers for the holes counts as a value, since in r²SCAN another valley at the zone-boundary point k = (0.5, 0.5, −0.5), or a flat stretch of the band, lies within 0.05 eV of their edge, and the model leaves that out."]}, "run_times": {"this_property": ["r²SCAN DFPT Γ-point phonons, permittivity and Born charges with their ground state (20 atoms, 60 k-points, further k-points of its own for the field's response): 67 s on 16 vCPUs (AMD EPYC).", "r²SCAN single point with band energies (20 atoms, 36 k-points, bands at 105 k-points): 16 s on 16 vCPUs (AMD EPYC).", "r²SCAN single point with band energies, 2 runs (20 atoms, 36 k-points, bands at 20 k-points): 15 to 18 s each on 4 vCPUs (AMD EPYC).", "Together these used 24 vCPU-minutes."]}}